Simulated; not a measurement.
{"formula": "Cs3NaW2O8", "space_group": "P-3m1", "property": "electric field gradients and quadrupole couplings", "method": {"name": "r²SCAN", "program": "dft", "known_error": "In our tests on 74 crystals, 83 quadrupole couplings of various elements lay typically 10% from the measured ones, and within 25% four times in five, though small ones can be far off."}, "notes": ["The gradients are for atoms at rest. Vzz is the tensor's principal value of largest size. A coupling is the size of eQVzz/h, for the isotope's tabulated quadrupole moment Q (Stone, IAEA, INDC(NDS)-0833, 2021). A site's number counts its element's sites in the structure's order.", "Spin–orbit coupling is left out, which can move the gradients at and beside W. In our tests it moved some heavy elements' by next to nothing, and Bi's in Bi₂Se₃ by over half.", "We haven't compared a gradient at W with measurement, so the known error doesn't cover it.", "The remaining notes are on the crystal's structure and ground state.", "In a wide-gap oxide of Ti, V, Nb, Ta, Mo or W, the gap in r²SCAN is typically 0 to 15% below the measured edge of absorption, by our tests."], "structure": {"cell": {"a": 6.361, "c": 8.253}, "sites": [["Cs", "1a", 0, 0, 0], ["Cs", "2d", "1/3", "2/3", 0.3302], ["Na", "1b", 0, 0, 0.5], ["W", "2d", "1/3", "2/3", 0.7648], ["O", "2d", "1/3", "2/3", 0.9791], ["O", "6i", 0.1812, 0.8188, 0.6892]], "relaxed_in": "r²SCAN", "starting_structure": "a calculated one from the Alexandria database"}, "values": {"sites": {"Cs1": {"Vzz_1e21_V_per_m2": -8.57, "asymmetry": 0.0, "isotope": "133Cs", "quadrupole_coupling_size_MHz": 0.71, "highest_NQR_line_MHz": 0.152}, "Cs2": {"Vzz_1e21_V_per_m2": 1.79, "asymmetry": 0.0, "isotope": "133Cs", "quadrupole_coupling_size_MHz": 0.148, "highest_NQR_line_MHz": 0.032}, "Na": {"Vzz_1e21_V_per_m2": -0.37, "asymmetry": 0.0, "Vzz_axis": "along c", "isotope": "23Na", "quadrupole_coupling_size_MHz": 0.935, "highest_NQR_line_MHz": 0.468}, "W": {"Vzz_1e21_V_per_m2": -5.62, "asymmetry": 0.0}, "O1": {"Vzz_1e21_V_per_m2": 0.32, "asymmetry": 0.0, "isotope": "17O", "quadrupole_coupling_size_MHz": 0.198, "highest_NQR_line_MHz": 0.059}, "O2": {"Vzz_1e21_V_per_m2": 1.26, "asymmetry": 0.64, "isotope": "17O", "quadrupole_coupling_size_MHz": 0.783, "highest_NQR_line_MHz": 0.22}}}, "ground_state": {"method": "r²SCAN", "program": "dft", "energy_above_hull_meV_per_atom": 7, "magnetic_order": "none"}, "run_times": {"this_property": ["r²SCAN single point with electric field gradients (14 atoms, 144 k-points): 18 s on 4 vCPUs (Intel Xeon)."]}}